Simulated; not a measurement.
{"formula": "GaSb", "space_group": "F-43m", "property": "the thermal expansion, the Grüneisen parameter, and the volume and bulk modulus when warm", "method": {"name": "quasi-harmonic phonons, starting from the crystal as relaxed in r²SCAN+rVV10", "program": "The DFT code; the learned potential PET-OMAD; the learned potential PET-MAD; the learned potential PET-OMat", "settings": {"functional": "r2SCAN", "axes": false}, "run_in": "r²SCAN+rVV10", "by_quantity": ["bulk modulus: r²SCAN+rVV10, Reuss's bound at 300 K", "Grüneisen parameter, linear thermal expansion: r²SCAN+rVV10, quasi-harmonic to first order, at 300 K", "heat capacity: r²SCAN+rVV10, quasi-harmonic to first order, at constant pressure, with the electrons' part, if any, at 300 K", "mean linear thermal expansion: r²SCAN+rVV10, quasi-harmonic to first order"], "in_general": "Phonons at a few wavevectors are calculated with the crystal pulled and pushed, after relaxing it in the chosen functional. Grüneisen's relation gives the expansion, at the volume of 0 K. Further anharmonicity and magnetic disorder are left out. For 50 simple crystals at 300 K, PBEsol and r²SCAN were typically 5–10% off measurement, and one time in ten a quarter off (Adachi, 2009; Corruccini and Gniewek, 1961; others). The DFT code gives the forces and stresses. Our own scripts take the compliance and the phonons by finite differences, and sum over the modes. Learned potentials, on structures that they relaxed, usually guide the choice of wavevectors and swelling.", "caveats": ["Learned potentials only chose its wavevectors and screened its stability.", "This first-order formula was chosen here over the full quasi-harmonic one because it matched measured expansions better, and this crystal may have been among those compared."]}, "caution": "Some of these results are doubtful; see the notes after them.", "structure": {"cell": {"a": 6.104}, "sites": [["Ga", "4a", 0, 0, 0], ["Sb", "4c", 0.25, 0.25, 0.25]], "relaxed_in": "r²SCAN+rVV10", "starting_structure": "a calculated one from the Materials Project"}, "values": {"mean_linear_thermal_expansion_at_300_K_by_r²SCAN+rVV10_in_10⁻⁶/K": 6.4, "mean_linear_thermal_expansion_from_300_to_1000_K_by_r²SCAN+rVV10_in_10⁻⁶/K": 6.7, "mean_Grüneisen_parameter_at_300_K_by_r²SCAN+rVV10": 0.76, "thermal_pressure_coefficient_at_300_K_by_r²SCAN+rVV10_in_MPa/K": 1.05, "Reuss_bulk_modulus_at_300_K_by_r²SCAN+rVV10_in_GPa": "54.4 (and 55.9 at 0 K without vibrations)", "heat_capacity_at_constant_pressure_at_300_K_by_r²SCAN+rVV10_in_J/(K·mol_of_atoms)": 23.8, "volume_at_300_K_with_vibrations_by_r²SCAN+rVV10_in_Å³_per_atom": "28.62 (and 28.43 without them)", "mean_linear_thermal_expansion_at_300_K_in_the_full_quasi-harmonic_approximation_by_r²SCAN+rVV10_in_10⁻⁶/K": 6.6, "share_of_the_positive_part_of_the_expansion_at_300_K_that_modes_with_a_negative_Grüneisen_parameter_cancel_by_r²SCAN+rVV10_in_%": 16}, "notes_on_the_results": {"notes": ["Thermal expansion, quasi-harmonic to first order, in the DFT code with r²SCAN+rVV10. The phonons are frozen waves at 6 special wavevectors, in supercells of up to 12 atoms, with the crystal pulled and pushed by up to 0.8%. The wavevectors were chosen by the learned potentials PET-OMAD and PET-MAD, which give 6.2 and 7.8 × 10⁻⁶/K for the mean coefficient, on structures that the potentials relaxed and DFT didn't. In our tests such a set typically missed a denser one's mean coefficient by 1%, and one time in ten by 4%.", "At 300 K the mean linear coefficient is 6.4 × 10⁻⁶/K. The mean coefficient is 3.4 at 100 K, 5.7 at 200 K, 6.6 at 400 K, 6.7 at 500 K, 6.8 at 700 K, 6.9 at 1000 K and 6.9 at 1300 K, and averages 6.7 from 300 to 1000 K. The modes and the stiffness are kept as at 0 K, so a real crystal's coefficient usually rises further when hot.", "At 300 K the coefficient is the mean Grüneisen parameter, 0.76, times the heat capacity, 1.38 J/(K cm³), over three times the bulk modulus, 55.2 GPa by Reuss's bound, all at the volume that zero-point motion gives at 0 K. The first two multiply to the thermal pressure coefficient, by which the pressure rises at fixed volume: 1.05 MPa/K. The full quasi-harmonic approximation, which lets the crystal soften as it swells and here, as a simplification, takes each frequency as a straight line in the strain, gives 6.6 × 10⁻⁶/K, and in insulators tends to overshoot.", "The lowest third of the modes, at 61 cm⁻¹ on average and with 60% of their kinetic energy on Sb, have a Grüneisen parameter of −0.32, and add −0.9 × 10⁻⁶/K to the mean coefficient. For the middle third (164 cm⁻¹, 51% on Sb) those are 1.24 and 3.4, and for the highest (216 cm⁻¹, 61% on Ga) 1.44 and 3.9. In our test, a finer set of wavevectors typically moved such a parameter by under 0.1, but by up to 0.4, and a frequency by up to 6%. Modes with a negative Grüneisen parameter cancel 16% of what the rest adds.", "Zero-point motion changes the static crystal's volume by +0.32%, and warming to 300 K by a further +0.36%, which makes 28.62 Å³ per atom. That takes the bulk modulus from the static crystal's 55.9 GPa to 54.4. The heat capacity at 300 K is 23.7 J/(K·mol of atoms) at constant volume, and 23.8 at constant pressure.", "The calculated modes' frequencies follow, in cm⁻¹ at the volume of 0 K, with each one's Grüneisen parameter under an even pressure in brackets. At q = (1/6, 1/6, 1/6), which stands for 7.4% of the zone: 2 × 31 (−0.09), 70 (1.23), 2 × 222 (1.29), 230 (1.11). At L, which stands for 3.7% of the zone: 2 × 45 (−1.49), 157 (0.86), 202 (1.39), 2 × 218 (1.45). At q = (1/2, 1/6, 1/6), which stands for 22.2% of the zone: 51 (−0.55), 62 (0.20), 109 (1.15), 210 (1.46), 213 (1.49), 222 (1.19). At q = (1/2, 1/2, 1/6), which stands for 22.2% of the zone: 53 (−0.66), 71 (0.13), 132 (1.01), 197 (1.44), 214 (1.48), 220 (1.43). At q = (5/6, 1/6, 1/6), which stands for 22.2% of the zone: 58 (−1.29), 74 (−0.31), 145 (1.28), 199 (1.28), 209 (1.66), 215 (1.52). At q = (5/6, 1/2, 1/6), which stands for 22.2% of the zone: 69 (−0.29), 83 (0.02), 139 (1.19), 186 (1.35), 211 (1.63), 216 (1.57). Here q is in the reciprocal axes of the conventional cell.", "In DFT the crystal is stable at the wavevectors that were calculated, near the volume that zero-point motion gives it, and hasn't been tested elsewhere. It is stable throughout the zone in the learned potentials PET-OMAD, PET-MAD and PET-OMat, on structures that the potentials relaxed and DFT didn't. Left out are defects, melting and other changes of phase, and any anharmonicity beyond the modes' shift with strain."], "on_the_method": {"caveats": ["The wavevectors were chosen by the learned potentials PET-OMAD and PET-MAD, which give 6.2 and 7.8 × 10⁻⁶/K for the mean coefficient, on structures that the potentials relaxed and DFT didn't. In our tests such a set typically missed a denser one's mean coefficient by 1%, and one time in ten by 4%.", "For the middle third (164 cm⁻¹, 51% on Sb) those are 1.24 and 3.4, and for the highest (216 cm⁻¹, 61% on Ga) 1.44 and 3.9. In our test, a finer set of wavevectors typically moved such a parameter by under 0.1, but by up to 0.4, and a frequency by up to 6%."]}}, "run_times": {"this_calculation": ["The learned potential PET-OMAD, relaxation, and quasi-harmonic phonons in supercells (2-atom unit cell): 25 s on 4 vCPUs (AMD EPYC).", "The learned potential PET-MAD, relaxation, and quasi-harmonic phonons in supercells (2-atom unit cell): 36 s on 4 vCPUs (AMD EPYC).", "The learned potential PET-OMat, relaxation, and quasi-harmonic phonons in supercells (2-atom unit cell): 26 s on 4 vCPUs (AMD EPYC).", "r²SCAN+rVV10 single point, 6 runs (2 atoms, 1,024 k-points): 5 to 18 s each on 4 vCPUs (Intel Xeon), summing to 52 s.", "r²SCAN+rVV10 single point, 38 runs: from 24 s (4 atoms, 500 k-points) to 3.6 min (12 atoms, 160 k-points) on 16 vCPUs (Intel Xeon), summing to 50 min.", "Together these used 13 vCPU-hours."]}}